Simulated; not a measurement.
{"formula": "Sr2PdZn3Ga4", "space_group": "P-4m2", "property": "optical response and colour of a metal", "method": {"name": "r²SCAN", "program": "dft", "known_error": "In our tests on 21 metals, its reflectance near 633 nm missed the measured one by 4 percentage points in the median, but by 19 to 28 in copper, TiN and AuAl₂, and in an earlier test by 38 in VN."}, "notes": ["The spectrum is that of independent particles, without local fields or spin–orbit coupling. The free electrons' damping isn't calculated, but taken as 0.1 eV. The transitions between bands are smeared by 0.1 eV, and their lifetimes, which would smooth peaks and dips, are left out.", "A reflectance is a flat surface's at normal incidence, and the colour is that of its mirror reflection in daylight. They and ε are means over polarisations. The film is free-standing and has that mean ε, and the sunlight is AM1.5G. The sphere is far smaller than the wavelength, and a value for a range is a mean over photon energy.", "The lowest plasmon is taken as the first energy at which ε₁ rises through zero with an ε₂ under 2, or under 5 if that zero is sharp. The strongest peak of energy loss can lie far higher. Over 8 eV ε₁ often grazes zero, so the plasmon can be many eV wide, and another zero could have counted. Its energy hasn't been tested against measurement."], "structure": {"cell": {"a": 4.367, "c": 10.578}, "sites": [["Sr", "2g", 0, 0.5, 0.247], ["Pd", "1a", 0, 0, 0], ["Zn", "1b", 0.5, 0.5, 0], ["Zn", "2g", 0, 0.5, 0.6345], ["Ga", "1c", 0.5, 0.5, 0.5], ["Ga", "1d", 0, 0, 0.5], ["Ga", "2g", 0, 0.5, 0.8778]], "relaxed_in": "r²SCAN", "starting_structure": "a calculated one from the Alexandria database"}, "values": {"unscreened_plasma_energy_of_free_electrons_eV": 5.45, "least_unscreened_plasma_energy_over_polarisations_eV": 4.02, "polarisation_of_plasmon_and_onset": "across c", "lowest_plasmon_eV": 12.25, "interband_onset_eV": null, "reflectance_percent": {"450 nm": 50, "550 nm": 63, "633 nm": 70, "650 nm": 71}, "permittivity_at_633_nm": {"ε1": -13, "ε2": 14}, "interband_ε2": {"0.5 eV": 77, "0.75 eV": 41, "1 eV": 24, "1.25 eV": 23, "1.5 eV": 32, "2 eV": 13, "3 eV": 9.3, "5 eV": 5.6}, "plasmonic_quality_−ε1/ε2_at_633_nm": 0.95, "colour_CIELAB": {"L*": 84, "a*": 3, "b*": 12, "C*": 12}, "sunlight_absorbed_by_an_opaque_piece_percent": 32, "daylight_through_a_10_nm_film_percent": 34, "width_of_hyperbolic_range_eV": 0.0, "absorption_of_a_small_sphere_in_water_um2_per_um3": {"400 to 700 nm": 22, "700 to 1350 nm": 4.3}, "mean_interband_ε2_from_800_to_2500_nm": 36}, "ground_state": {"method": "r²SCAN", "program": "dft", "energy_above_hull_meV_per_atom": 41, "magnetic_order": "none"}, "notes_on_the_results": {"notes": ["The free electrons' plasma energy is 5.45 eV (6.0 across c and 4.0 along c). The plasmon is given for light polarised across c, where the crystal conducts best. With the transitions between bands, the lowest plasmon lies at 12.25 eV, where that polarisation's ε₁ rises through zero and ε₂, with the free electrons' part, is 0.61.", "Up to 8 eV, the mean ε₂ of the transitions between bands has a local peak of 33 at 1.5 eV. For light polarised across c, the ε₂ of the transitions between bands is already over 1 at 0.3 eV, the lowest energy that is looked at, so no onset is given. A clear window, in which it stays under 1 just above the plasmon, is looked for only where the plasmon lies under 5 eV.", "At 633 nm, depending on the polarisation, it reflects 72% across c and 67% along c, a contrast of 6 points by the unrounded values.", "The absorption of a small sphere of it in water has no strong, clear peak between 0.5 and 5 eV, but rises to 100 μm² per μm³ by 5 eV. The sphere's plasmon needs ε₁ near −3.5 and a small ε₂.", "From 2.64 eV to 3.54 eV, ε₁ is negative for one polarisation and positive for another. But to count as hyperbolic it has to be larger in size than ε₂ in both, and no such range is 0.05 eV wide. Within that stretch it comes nearest at 2.76 eV, where ε is −5.8 + 11i across c and 1.5 + 7.8i along c."]}, "run_times": {"this_property": ["r²SCAN single point with independent-particle optics (10 atoms, 294 k-points, 147-point k-mesh for the optics, 140 bands, k·p interpolation between the k-points): 56 s on 4 vCPUs (AMD EPYC)."]}}